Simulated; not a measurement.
{"fragment": "CCCHCHCC", "formula": "C6H2", "face": "Rh(100)", "about": "Part of a network of reactions for the thermal atomic layer deposition of Rh on itself. The slab was cut from the crystal at rev-vdW-DF2's lattice (a = 3.811 Å), and is 7.6 Å thick, with its lowest 60% of atoms held. In rev-vdW-DF2 its surface energy is 14% above that of the lowest face that was tried, (111). In rev-vdW-DF2's tests of this slab with Cl, CO and an adatom, a finer k-mesh than the energies' moved an energy of adsorption by up to 0.01 eV (0.6%), a wider cell (where the site was the same) by 0.007 eV (0.4%), and more held layers by 0.02 eV (1.1%), where the percentages are of those energies' mean size.", "method": "Plane-wave PAW DFT. rev-vdW-DF2 made the structures and vibrations, from starts that learned potentials proposed, and r²SCAN+rVV10, optB88-vdW and RPBE are single points on those structures. optB88-vdW is close kin to rev-vdW-DF2, so their agreement shows little, and RPBE has no dispersion, so it binds large fragments too weakly. A star marks what is adsorbed. Each fragment is alone in its cell on a clean face, where a film that grows is crowded and rough. Energies are electronic, with no zero-point energy unless they say so. The slab is Rh80, with its lowest 48 atoms held, in a cell of 1.16 nm² by 25 Å, with a dipole correction. Its k-mesh is 2×2 shifted for structures and 3×3 for energies, which are extrapolated from a Gaussian smearing of 0.2 eV. Each energy had a search for lower electronic states. rev-vdW-DF2's also tested for a magnet, and the other methods have spin only where it found one. Free molecules and solids were relaxed in rev-vdW-DF2 too, in cells and meshes of their own, and each method has one cutoff for them and the slab. Atoms count as bonded within 1.22 times the sum of their covalent radii plus 0.1 Å, and hollows of different stacking aren't told apart. Wavenumbers are with the slab held still, so by the reduced mass the stretch of a bond to one of its atoms is too low, by up to about half where that atom is much the lighter.", "search": "The learned potential PET-MAD relaxed 112 starts, which were made by docking it at random sites. It then tried 96 changes to the lowest. Another learned potential relaxed 144 more starts. DFT relaxed 3 of the proposed structures.", "known_errors": ["Against 9 binding energies of H, O and small molecules on Ru, Rh and Ir, derived from measurements, the mean absolute error was 0.33 eV (29% of the mean size) in rev-vdW-DF2, 0.49 (43%) in r²SCAN+rVV10, 0.33 (29%) in optB88-vdW and 0.29 (25%) in RPBE. In rev-vdW-DF2, all of them were too strong. RPBE's error is mostly that of NH₃ and two alkanes, which it binds too weakly or not at all. In rev-vdW-DF2, 7 differences between them of over 0.2 eV (0.61 on average) were 25% off, and 100% had the right sign. So rev-vdW-DF2 missed our pass mark (0.2 eV and 25%, with differences under 50% off and 85% right in sign). Trends between faces are barely tested. No measured case had a halogen, a precursor or a large ligand, or was on Mo or a compound.", "A random 75 early fragments were searched again, about three times as hard and from another seed. In rev-vdW-DF2 that found a state over 0.1 eV lower (3% of a mean formation energy) in 6 of them, by at most 0.8 eV. The larger ones among them had had about 50 to 65 starts on PET-MAD, where later ones have 112."], "first_starts_that_became_something_else_on_PET-MAD": {"CCCHCCC* + H*": 4, "cyclo[CCCCCHCH]*": 2, "cyclo[C(C)CCCHCH]*": 1, "cyclo[CCCH(CC)CH]*": 1, "others": 1}, "formation_energy_eV": {"reaction": "6 CH4(g) → CCCHCHCC* + 11 H2(g)", "rev-vdW-DF2": 5.96, "r²SCAN+rVV10": 6.49, "optB88-vdW": 6.21, "RPBE": 8.09, "range": "2.13 eV, 32% of their mean size (0.53 eV without RPBE)", "signs": "agree"}, "in_rev-vdW-DF2": {"bonded": "C to 4 Rh (×2); C to 2 Rh (×2); C to 1 Rh (×2)", "bonds_to_the_slab_Å": {"C1–Rh(s)": [2.0, 2.03, 2.3, 2.38], "C2–Rh(s)": [2.01, 2.12], "C3–Rh(s)": [2.26], "C5–Rh(s)": [2.26], "C7–Rh(s)": [2.01, 2.12], "C8–Rh(s)": [2.01, 2.04, 2.3, 2.37]}, "own_bonds_Å": {"C1–C2": 1.4, "C2–C3": 1.42, "C3–H4": 1.1, "C3–C5": 1.45, "C5–H6": 1.1, "C5–C7": 1.42, "C7–C8": 1.39}, "bader_charge_e": -0.98, "bader_charges_e": {"C1": -0.32, "C2": -0.23, "C3": -0.02, "H4": 0.07, "C5": -0.02, "H6": 0.07, "C7": -0.23, "C8": -0.32}, "work_function_eV": {"clean": 5.37, "with_it": 4.98}, "d_band_centre_of_the_bonded_atoms_when_clean_eV": -1.69, "largest_move_of_a_slab_atom_Å": 0.17, "wavenumbers_cm-1": "169 227 265 347 359 360 380 416 461 465 484 528 704 787 857 865 1003 1143 1294 1295 1413 1433 3029 3042", "poses_and_their_eV_above_it_on_the_structures_mesh": [["C to 4 Rh (×2); C to 2 Rh (×2); C to 1 Rh (×2)", 0.0], ["C to 4 Rh (×2); C to 2 Rh (×2)", 0.17], ["C to 4 Rh (×2); C to 2 Rh (×2)", 0.26]], "structure_Å": "C1 0.00 0.00 1.05; C2 -0.03 -1.31 1.54; C3 0.90 -2.16 2.20; H4 1.61 -1.70 2.90; C5 0.90 -3.62 2.20; H6 1.61 -4.08 2.90; C7 -0.03 -4.47 1.54; C8 0.00 -5.78 1.05; Rh(s) -1.33 1.16 0.09; Rh(s) -1.37 -1.57 0.07; Rh(s) 1.38 1.15 0.10; Rh(s) 1.52 -1.56 0.11; Rh(s) 1.52 -4.22 0.11; Rh(s) -1.37 -4.22 0.07; Rh(s) -1.32 -6.94 0.09; Rh(s) 1.38 -6.93 0.10"}, "run_times": ["a search for a fragment's poses with the learned potential PET-MAD (88 atoms): 670 s on 16 vCPUs (AMD EPYC).", "relaxations with a learned potential, and not DFT (88 atoms): 29 s on one shared H100.", "rev-vdW-DF2 relaxation of a slab, 4 runs (80 to 88 atoms): 67 to 110 s each on 16 vCPUs (AMD EPYC, Intel Xeon).", "rev-vdW-DF2 single point on a slab, with a search for lower electronic states, 3 runs (80 to 88 atoms): 36 to 551 s each on 16 vCPUs (AMD EPYC, Intel Xeon).", "r²SCAN+rVV10 single point on a slab, with a search for lower electronic states, 2 runs (80 to 88 atoms): 157 to 238 s each on 16 vCPUs (AMD EPYC).", "optB88-vdW single point on a slab, with a search for lower electronic states, 2 runs (80 to 88 atoms): 129 to 190 s each on 16 vCPUs (Intel Xeon).", "RPBE single point on a slab, with a search for lower electronic states, 2 runs (80 to 88 atoms): 116 to 153 s each on 16 vCPUs (Intel Xeon).", "rev-vdW-DF2 force constants of an adsorbate by finite differences in the DFT code, 2 runs (88 atoms): 756 to 1,761 s each on 16 vCPUs (AMD EPYC, Intel Xeon)."]}